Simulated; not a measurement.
{"formula": "Sc(NO3)3", "space_group": "P2_1/c", "property": "electric field gradients and quadrupole couplings", "method": {"name": "r²SCAN+rVV10", "program": "dft", "known_error": "In our tests on 74 crystals, 83 quadrupole couplings of various elements lay typically 10% from the measured ones, and within 25% four times in five, though small ones can be far off."}, "notes": ["The gradients are for atoms at rest. Vzz is the tensor's principal value of largest size. A coupling is the size of eQVzz/h, for the isotope's tabulated quadrupole moment Q (Stone, IAEA, INDC(NDS)-0833, 2021). A site's number counts its element's sites in the structure's order.", "The remaining notes are on the crystal's structure and ground state.", "The gap in r²SCAN+rVV10 is typically 20 to 30% too narrow, by our tests."], "caution": "Some of these results are doubtful; see the notes after them.", "values": {"sites": {"Sc": {"Vzz_1e21_V_per_m2": -2.44, "asymmetry": 0.93, "Vzz_axis": "towards a neighbouring O", "isotope": "45Sc", "quadrupole_coupling_size_MHz": 13.0, "highest_NQR_line_MHz": 2.52}, "N1": {"Vzz_1e21_V_per_m2": -0.72, "asymmetry": 0.53, "isotope": "14N", "quadrupole_coupling_size_MHz": 0.356, "highest_NQR_line_MHz": 0.314}, "N2": {"Vzz_1e21_V_per_m2": -0.91, "asymmetry": 0.81, "isotope": "14N", "quadrupole_coupling_size_MHz": 0.449, "highest_NQR_line_MHz": 0.428}, "N3": {"Vzz_1e21_V_per_m2": 1.17, "asymmetry": 0.41, "isotope": "14N", "quadrupole_coupling_size_MHz": 0.577, "highest_NQR_line_MHz": 0.492}, "O1": {"Vzz_1e21_V_per_m2": 20.9, "asymmetry": 0.55, "isotope": "17O", "quadrupole_coupling_size_MHz": 12.9, "highest_NQR_line_MHz": 3.67}, "O2": {"Vzz_1e21_V_per_m2": 20.9, "asymmetry": 0.59, "isotope": "17O", "quadrupole_coupling_size_MHz": 12.9, "highest_NQR_line_MHz": 3.66}, "O3": {"Vzz_1e21_V_per_m2": 20.7, "asymmetry": 0.79, "isotope": "17O", "quadrupole_coupling_size_MHz": 12.8, "highest_NQR_line_MHz": 3.51}, "O4": {"Vzz_1e21_V_per_m2": 20.7, "asymmetry": 0.61, "isotope": "17O", "quadrupole_coupling_size_MHz": 12.8, "highest_NQR_line_MHz": 3.62}, "O5": {"Vzz_1e21_V_per_m2": 21.6, "asymmetry": 0.24, "isotope": "17O", "quadrupole_coupling_size_MHz": 13.4, "highest_NQR_line_MHz": 3.97}, "O6": {"Vzz_1e21_V_per_m2": 21.6, "asymmetry": 0.79, "isotope": "17O", "quadrupole_coupling_size_MHz": 13.3, "highest_NQR_line_MHz": 3.65}, "O7": {"Vzz_1e21_V_per_m2": 20.2, "asymmetry": 0.66, "isotope": "17O", "quadrupole_coupling_size_MHz": 12.5, "highest_NQR_line_MHz": 3.51}, "O8": {"Vzz_1e21_V_per_m2": 21.1, "asymmetry": 0.53, "isotope": "17O", "quadrupole_coupling_size_MHz": 13.1, "highest_NQR_line_MHz": 3.73}, "O9": {"Vzz_1e21_V_per_m2": -21.1, "asymmetry": 0.77, "isotope": "17O", "quadrupole_coupling_size_MHz": 13.1, "highest_NQR_line_MHz": 3.59}}}, "structure": {"cell": {"a": 10.813, "b": 5.811, "c": 9.256, "beta": 96.69}, "sites": [["Sc", "4e", 0.2305, 0.1823, 0.2285], ["N", "4e", 0.0126, 0.1127, 0.6737], ["N", "4e", 0.2818, 0.7385, 0.2188], ["N", "4e", 0.3913, 0.2153, 1.0116], ["O", "4e", 0.0562, 0.252, 0.0861], ["O", "4e", 0.0828, 0.0674, 0.7886], ["O", "4e", 0.093, 0.5328, 0.8531], ["O", "4e", 0.2112, 0.6646, 0.6188], ["O", "4e", 0.2743, 0.2385, 0.9643], ["O", "4e", 0.3092, 0.5324, 0.2124], ["O", "4e", 0.3249, 0.6395, 0.8238], ["O", "4e", 0.412, 0.1577, 0.1434], ["O", "4e", 0.4714, 0.2528, 0.4339]], "relaxed_in": "r²SCAN+rVV10", "starting_structure": "a guess, made by putting other elements into another crystal's structure, and relaxing or resizing it with learned potentials"}, "ground_state": {"method": "r²SCAN+rVV10", "program": "dft", "energy_above_hull_meV_per_atom": 0, "magnetic_order": "none"}, "notes_on_the_results": {"notes": ["Where the asymmetry is near 1, Vzz's sign and axis say little."]}, "run_times": {"this_property": ["r²SCAN+rVV10 single point with electric field gradients (52 atoms, 72 k-points): 23 s on 16 vCPUs (AMD EPYC)."]}}